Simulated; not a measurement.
{"formula": "RuO2", "space_group": "P4_2/mnm", "property": "magnetic moments under pressure", "method": {"name": "r²SCAN, from cells of slightly less and more volume with the shape and atoms relaxed, at 0 K", "program": "dft", "known_error": "In our tests of r²SCAN on three strongly magnetic metals, the net moment's fall with pressure was within 12% of the measured one in two of them, but three times too small in YFe₂, and in 29 crystals whose d ln m/d ln V was 1 or more, another meta-GGA found no magnetic order in half, and typically differed by a factor of two in the rest."}, "notes": ["The remaining notes are on the crystal's structure and ground state.", "Without a U, r²SCAN can turn an insulating oxide or halide with moments into a metal.", "r²SCAN can give a metal moments that are too large, or that the real one lacks, and can choose the wrong order."], "caution": "The crystal's structure or ground state is in some doubt; see the notes after the results.", "values": {"log_moment_slope_with_log_volume": 3.11, "hydrostatic_bulk_modulus_GPa": 261}, "measured": ["The measured bulk modulus is 270 GPa (quoted by Li and Zeng, arXiv:0807.3251, 2008).", "Crystals usually soften as they warm, so a modulus that is measured at room temperature tends to lie below the true one at 0 K.", "Measured: bulk modulus 270 GPa (rutile, K' assumed 4).", "Measured: bulk modulus 270 GPa."], "structure": {"cell": {"a": 4.497, "c": 3.11}, "sites": [["Ru", "2a", 0, 0, 0], ["O", "4f", 0.3045, 0.3045, 0]], "relaxed_in": "r²SCAN", "starting_structure": "a measured one from the Crystallography Open Database"}, "ground_state": {"method": "r²SCAN", "program": "dft", "energy_above_hull_meV_per_atom": 0, "magnetic_order": "antiferromagnetic"}, "notes_on_the_results": {"notes": ["With 2% less and more volume (steps of 0.02 in ln V), and the shape and atoms relaxed, in the same magnetic order, the pressure changes by +5.45 and −4.98 GPa, which is a bulk modulus of 261 GPa. Each 1% of volume changes a by 0.41% and c by 0.18%.", "The integral of the spin density's size, which is 0.38 μB per atom, changes by −6.58% when squeezed and by +5.86% when stretched, so d ln m/d ln V is 3.11.", "The remaining notes are on the crystal's structure and ground state.", "The ground state leaves out spin–orbit coupling, which is strong on Ru, and can change or remove the moments, and with them the order and any gap."]}, "run_times": {"this_property": ["r²SCAN relaxation in a fixed cell, 6 runs (6 atoms, 1,408 k-points, spin-polarised): from 17 s (1 step) to 45 s (3 steps) on 16 vCPUs, summing to 2.6 min."]}}